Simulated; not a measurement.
{"formula": "ZnO", "space_group": "P6_3mc", "property": "refractive index and optical absorption", "method": {"name": "r²SCAN by independent particles, moved to HSE06's gap, without excitons, local fields, phonons or spin–orbit coupling", "program": "dft", "known_error": "In our tests on 54 crystals with direct gaps over 1.2 eV, it missed the refractive index measured below the gap by 3% on average, while Abbe numbers were about a quarter too high, and absorption near the edge was often only half the measured."}, "notes": ["The onsets share the error of HSE06's gap. In our tests on 31 oxides and halides of Zn, Cd, Ga, In, Ge, Sn or Sb, HSE06's gap was nearly always narrower than the measured one, by 0.55 eV on average.", "The remaining notes are on the crystal's structure and ground state.", "A crystal with this formula and space group has been made, but this one began from another, predicted structure, and needn't have the same arrangement of atoms.", "The gap of an oxide of Zn, Cd, In or tetravalent Sn in r²SCAN is often half the real one."], "caution": "Some of these results are doubtful; see the notes after them.", "structure": {"cell": {"a": 3.226, "c": 10.473}, "sites": [["Zn", "2a", 0, 0, 0], ["Zn", "2b", "1/3", "2/3", 0.2502], ["O", "2a", 0, 0, 0.1887], ["O", "2b", "1/3", "2/3", 0.4385]], "relaxed_in": "r²SCAN", "starting_structure": "a calculated one from the Open Quantum Materials Database"}, "values": {"refractive_index_at_long_wavelengths": 1.95, "electronic_permittivity": 3.81, "refractive_index_at_589_nm": 2.07, "birefringence_at_long_wavelengths": 0.005, "birefringence_at_589_nm": 0.001, "abbe_number": null, "onset_of_direct_absorption_at_1_per_μm_eV": 2.47, "onset_above_band_gap_eV": 0.01, "onset_of_direct_absorption_at_10_per_μm_eV": 3.12, "direct_absorption_at_589_nm_per_μm": 0, "efficiency_of_an_ideal_solar_cell_0.5_μm_thick_by_direct_absorption_percent": 12.9}, "measured": ["Measured on ZnO (wurtzite, P63mc): electronic permittivity 3.72 (low temperature).", "Measured on ZnO (wurtzite, P63mc): electronic permittivity 4.", "Measured on ZnO (hexagonal, P63mc): refractive index 2.02 (anisotropic).", "Measured on ZnO (wurtzite, P63mc): refractive index 2 (300 K).", "Measured on ZnO (wurtzite, P63mc): refractive index 2.029 (one of two listed values).", "Measured on ZnO (zincite, P63mc): size of the birefringence 0.016 (at 589 nm, natural crystal, 99.63% ZnO).", "Measured on ZnO (zincite, P63mc): size of the birefringence 0.016 (at 589 nm, uniaxial positive)."], "ground_state": {"method": "r²SCAN", "program": "dft", "energy_above_hull_meV_per_atom": 0, "magnetic_order": "none"}, "notes_on_the_results": {"notes": ["Every transition is moved up by 1.29 eV, which makes the least direct gap 2.47 eV, as in HSE06. That is also its band gap.", "The transition across r²SCAN's least direct gap, at Γ, is allowed: its Kane energy 2|p|²/m is 3.17 eV, as a mean over polarisations (4.8 across c and 0.00 along c). That is summed over the 2 transitions within about 0.03 eV of the lowest. Another strong transition lies only 0.04 eV higher, and isn't counted.", "The polarisations' onsets lie close together: their spread, from where one reaches 1 per μm to where all do, is 0.04 eV.", "The mean index rises by 0.2361 from 656 to 486 nm, for an Abbe number of 4.5, which doesn't count, since the crystal absorbs at or near those wavelengths.", "Sunlight (AM1.5G) offers 6.6 mA/cm² above the band gap of 2.47 eV, of which a film 500 nm thick on a mirror, with no reflection at its front, absorbs 6.5. With only the radiative loss of a perfect absorber with that gap, a film's efficiency would be 12.9%. That is as uncertain as the absorption near the edge.", "The shift exceeds the gap that it corrects, so the strength of the absorption near the edge is uncertain."]}, "run_times": {"this_property": ["HSE06 single point with band energies (8 atoms, 243 k-points, bands at 1 k-point): 21 s on 16 vCPUs (AMD EPYC).", "r²SCAN single point with independent-particle optics, 2 runs (8 atoms, 243 k-points): 8 s (1 k-point for the optics, 11 empty bands) and 85 s (23 empty bands) on 4 vCPUs (AMD EPYC).", "Together these used 12 vCPU-minutes."]}}